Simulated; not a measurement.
{"formula": "NaHgAlCl4", "space_group": "P2_1/m", "property": "refractive index and optical absorption", "method": {"name": "r²SCAN+rVV10 by independent particles, moved to HSE06's gap, without excitons, local fields, phonons or spin–orbit coupling", "program": "dft", "known_error": "In our tests on 54 crystals with direct gaps over 1.2 eV, it missed the refractive index measured below the gap by 3% on average, while Abbe numbers were about a quarter too high, and absorption near the edge was often only half the measured."}, "notes": ["Local fields would lower the index and the absorption most for light polarised perpendicular to its layers. In our tests on four layered semiconductors, that index less the one within the layers was 0.2 to 0.6 too high, so a large birefringence may be half the real one, and a small one many times too small or of the wrong sign. If p, d or f levels of Hg form a band edge, spin–orbit coupling mixes them, which can brighten a weak or forbidden transition, though not one that parity forbids, and can shrink the spread between polarisations.", "The onsets rest on HSE06's gap, which is too narrow in such halides, and leave out excitons, which lower a real edge and so take back part of that error. In our tests on five, that gap lay from 1.5 eV under the measured edge of absorption to 0.3 above it.", "Coordinates of k are in the reciprocal axes of the conventional cell.", "The remaining notes are on the crystal's structure and ground state.", "The gap of a halide in r²SCAN+rVV10 is typically 25 to 35% too narrow, by our tests."], "caution": "The crystal's structure or ground state is in some doubt; see the notes after the results.", "values": {"refractive_index_at_long_wavelengths": 1.74, "electronic_permittivity": 3.04, "refractive_index_at_589_nm": 1.79, "refractive_index_at_589_nm_by_polarisation": {"at 17° from a": 1.77, "at 28° from c": 1.78, "along b": 1.81}, "birefringence_at_long_wavelengths": 0.027, "birefringence_at_589_nm": 0.04, "abbe_number": 23, "onset_of_direct_absorption_at_1_per_μm_eV": 4.37, "onset_above_band_gap_eV": 0.3, "onset_of_direct_absorption_at_10_per_μm_eV": 4.52, "direct_absorption_at_589_nm_per_μm": 0, "efficiency_of_an_ideal_solar_cell_0.5_μm_thick_by_direct_absorption_percent": 0.0}, "structure": {"cell": {"a": 6.728, "b": 6.779, "c": 9.069, "beta": 100.81}, "sites": [["Na", "2e", 0.1903, 0.25, 0.4369], ["Hg", "2e", 0.8789, 0.25, 0.9564], ["Al", "2e", 0.6637, 0.25, 0.3367], ["Cl", "2e", 0.3799, 0.25, 0.1872], ["Cl", "2e", 0.6092, 0.25, 0.5641], ["Cl", "4f", 0.149, 0.499, 0.6875]], "relaxed_in": "r²SCAN+rVV10", "starting_structure": "a calculated one from the Alexandria database"}, "ground_state": {"method": "r²SCAN+rVV10", "program": "dft", "energy_above_hull_meV_per_atom": 78, "magnetic_order": "none"}, "notes_on_the_results": {"notes": ["Every transition is moved up by 0.22 eV, which makes the least direct gap 4.08 eV, as in HSE06. That is also its band gap, to within 0.02 eV.", "The transition across r²SCAN+rVV10's least direct gap, at the zone-boundary point k = (0, 0, 0.5), is forbidden or nearly so: its Kane energy 2|p|²/m is under 0.01 eV. The first transition at that point whose mean Kane energy is 1 eV or more lies 0.77 eV higher.", "Some polarisation reaches 1 per μm at 4.23 eV, and at 5.01 eV all of them do, a spread of 0.77 eV. The first polarisation lies along b and the last at 34° from c, 90° apart.", "Up to 11 eV, the mean ε₂, smoothed by 0.1 eV, has peaks of 2.2 at 4.8 eV, 3.4 at 5.4 eV, 3.7 at 9.6 eV and 3.8 at 10.7 eV.", "The remaining notes are on the crystal's structure and ground state.", "The crystal's relaxation moved far from the starting structure."]}, "run_times": {"this_property": ["HSE06 single point with band energies (14 atoms, 12 k-points, bands at 4 k-points): 18 s on 16 vCPUs (Intel Xeon).", "r²SCAN+rVV10 single point with independent-particle optics (14 atoms, 40 k-points, 132 bands, k·p interpolation between the k-points): 1.9 min on 4 vCPUs (Intel Xeon).", "r²SCAN+rVV10 single point with independent-particle optics (14 atoms, 40 k-points, 1 k-point for the optics, 35 empty bands): 61 s on 4 vCPUs (Intel Xeon).", "Together these used 16 vCPU-minutes."]}}